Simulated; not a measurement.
{"formula": "Sc4Co3Pt", "space_group": "Pmmm", "property": "plasma frequency and Fermi velocity", "method": {"name": "r²SCAN", "program": "The DFT code and BoltzTraP2 26.3.1", "known_error": "In our tests on 28 metals, its plasma frequencies missed the measured ones by 13% in the median and were mostly too high, most of all in the magnets Fe and FeSn, at 1.7 and 2.6 times the measured."}, "notes": ["BoltzTraP2 interpolated the bands from 276 irreducible k-points. The sums over the Fermi surface are at 300 K, without spin–orbit coupling. The plasma frequency is Drude's, unscreened. All electrons are taken to have one mean free path λ, which isn't calculated. Correlations that make electrons heavier are left out.", "These are the figures of the magnetic order that is given, and can change much with that order.", "The remaining notes are on the crystal's structure and ground state.", "r²SCAN puts the magnetic metals Cr, Fe and Co too low in energy beside many of their compounds, so one that has been made can seem unstable, most of all where that element is among its competing phases.", "r²SCAN can give a metal moments that are too large, or that the real one lacks, and can choose the wrong order."], "structure": {"cell": {"a": 3.203, "b": 4.5, "c": 8.968}, "sites": [["Sc", "1a", 0, 0, 0], ["Sc", "1c", 0, 0, 0.5], ["Sc", "2r", 0, 0.5, 0.2403], ["Co", "1f", 0.5, 0.5, 0], ["Co", "2s", 0.5, 0, 0.251], ["Pt", "1h", 0.5, 0.5, 0.5]], "relaxed_in": "r²SCAN", "starting_structure": "a calculated one from the Alexandria database"}, "values": {"plasma_frequency_eV": 4.68, "rms_fermi_velocity_1e5_m_per_s": 6.32, "resistivity_times_mean_free_path_1e-16_ohm_m2": 14.8, "lowest_plasma_frequency_eV": 4.3, "highest_plasma_frequency_eV": 5.16, "resistivity_times_mean_free_path_along_best_axis_1e-16_ohm_m2": 12.3, "resistivity_times_mean_free_path_along_worst_axis_1e-16_ohm_m2": 17.9, "spin_polarisation_of_current_percent": 58}, "ground_state": {"method": "r²SCAN", "program": "dft", "energy_above_hull_meV_per_atom": 9, "magnetic_order": "ferromagnetic"}, "notes_on_the_results": {"notes": ["The plasma frequency is 5.16 eV along a, 4.53 along b and 4.30 along c, with a root mean square of 4.68.", "The resistivity times λ is 12.3 × 10⁻¹⁶ Ω m² along a, 15.3 along b and 17.9 along c, with a harmonic mean of 14.8.", "The mean plasma frequency is 4.15 eV for the majority spin and 2.15 eV for the minority spin, which add in squares. In these sums the two spins have 0.24 and 0.10 states per eV and atom, with root-mean-square velocities of 6.63 and 5.46 × 10⁵ m/s. With one relaxation time, the current's spin polarisation is 58%, in favour of the majority spin.", "The remaining notes are on the crystal's structure and ground state.", "The crystal lies 9 meV per atom above another structure of this formula, one built by analogy with a form of Sc₄Ni₃Pt, in space group R-3m."]}, "run_times": {"this_property": ["r²SCAN single point with band energies, 3 runs (8 atoms, 640 k-points, spin-polarised): from 17 s (bands at 115 k-points) to 29 s (bands at 320 k-points) on 16 vCPUs (AMD EPYC), summing to 68 s.", "BoltzTraP2, band interpolation and Boltzmann transport, 2 runs (8 atoms, 14 bands): 12 s (276 irreducible k-points) and 13 s (115 irreducible k-points) on 4 vCPUs (AMD EPYC).", "Together these used 20 vCPU-minutes."]}}